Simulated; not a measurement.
{"step": "Al(C2H5)* → Al* + C2H5*", "face": "D0₂₃-ZrAl₃(110)", "about": "Part of a network of reactions for the thermal atomic layer deposition of ZrAl3 on itself. The slab was cut from the crystal at rev-vdW-DF2's lattice (a = 4.007, c = 17.296 Å), and is 8.6 Å thick, with its lowest 57% of atoms held and Al outermost. In rev-vdW-DF2 it had the lowest surface energy of 26 endings of 5 low-index faces that aren't polar, each in its smallest cell, at chemical potentials midway between those of the film's equilibria with its two neighbouring solids. In rev-vdW-DF2's tests of this slab with Cl, CO and an adatom, a finer k-mesh than the energies' moved an energy of adsorption by up to 0.03 eV (1.9%), a wider cell (where the site was the same) by 0.01 eV (0.7%), and more held layers by 0.05 eV (3.6%), where the percentages are of those energies' mean size. The film is taken to be this form of the crystal, though it may grow in another, or be amorphous.", "method": "Plane-wave PAW DFT in our DFT code. rev-vdW-DF2 made the structures and vibrations, from starts that learned potentials proposed, and r²SCAN+rVV10, optB88-vdW and RPBE are single points on those structures. optB88-vdW is close kin to rev-vdW-DF2, so their agreement shows little, and RPBE has no dispersion, so it binds large fragments too weakly. A star marks what is adsorbed. Each fragment is alone in its cell on a clean face, where a film that grows is crowded and rough. Energies are electronic, with no zero-point energy unless they say so. The slab is Al66Zr18, with its lowest 48 atoms held, in a cell of 1.47 nm² by 27.5 Å, with a dipole correction. Its k-mesh is 2×2 shifted for structures and 3×3 shifted for energies, which are extrapolated from a Gaussian smearing of 0.2 eV. Each energy had a search for lower electronic states. rev-vdW-DF2's also tested for a magnet, and the other methods have spin only where it found one. Wavenumbers are with the slab held still, so by the reduced mass the stretch of a bond to one of its atoms is too low, by up to about half where that atom is much the lighter. Reactants and products are each at their lowest found, and apart, from runs that aren't among those timed here. Atoms count as bonded within 1.22 times the sum of their covalent radii plus 0.1 Å, and hollows of different stacking aren't told apart.", "search": "The learned potential PET-MAD began 18 scans and 40 guesses with the bonds half made, and refined the lowest, which it also tried at 24 other places. Another learned potential climbed from 32 copies of the lowest tops. DFT tried 4 of the lowest paths, and a lower one may exist. Moves between sites and conformers are taken to be faster than the step. One calculator jumped between all these structures, which is the likely cause of any warning on its trajectory's energy.", "known_errors": ["Against 15 barriers of small molecules on Ru, Rh, Ir and NiAl, derived from measurements (three are those of functionals that match molecular beams, one of them RPBE), the mean absolute error was 0.41 eV (46% of the mean size) in rev-vdW-DF2, 0.50 (55%) in r²SCAN+rVV10, 0.35 (39%) in optB88-vdW and 0.16 (18%) in RPBE. On average rev-vdW-DF2 put the 7 from the gas 0.56 eV (77%) too low, the 5 splittings on the surface 0.29 eV (31%) too low and the 3 recombinations 0.28 eV (22%) too high. In rev-vdW-DF2, 29 differences between them of over 0.2 eV (0.87 on average) were 58% off, and 86% had the right sign. So rev-vdW-DF2 missed our pass mark (0.2 eV and 25%, with differences under 50% off and 85% right in sign). RPBE met it. Trends between faces are barely tested. No measured case had a halogen, a precursor or a large ligand, or was on Mo or a silicide.", "In all 26 whole reactions that were checked against tabulated enthalpies (of metal halides, carbonyls and RuO₄), all four methods put the way from the gaseous precursor to the film too far uphill, by a mean 1.6 to 1.9 eV a molecule (47% to 57% of the mean size). Their spread doesn't show this error, and how it's shared among the steps is unknown.", "A random 162 steps were searched again on PET-MAD alone, about three times as hard and from another seed. In rev-vdW-DF2 its top was over 0.1 eV lower (about 14% of a typical barrier) in 24, and that much higher in 11. Only 10 of the lower ones were converged saddles that lead to the products, and those were at most 0.5 eV lower.", "As a test of the program alone, VASP made r²SCAN+rVV10 single points on the same structures for 1099 steps of smaller fragments without spin. Its barriers differed from our DFT code's by a mean 0.004 eV (0.6% of their mean size), and by at most 0.03."], "outcome": "The top is a saddle that was converged on DFT's forces, with a negative curvature along its mode. DFT relaxations from its two sides gave the structures before and after it. Those could stop at 0.05 eV/Å, so either may be a shelf and no true minimum.", "top_above_the_reactants_eV": {"rev-vdW-DF2": 0.77, "r²SCAN+rVV10": 0.85, "optB88-vdW": 0.79, "RPBE": 0.9, "range": "0.13 eV, 16% of their mean size (0.08 eV without RPBE)"}, "reaction_energy_eV": {"rev-vdW-DF2": 0.11, "r²SCAN+rVV10": 0.21, "optB88-vdW": 0.09, "RPBE": 0.19, "range": "0.12 eV, 80% of their mean size (0.12 eV without RPBE)", "signs": "agree"}, "rates": {"about": "By transition-state theory, at kT/h over the highest in free energy of the top and the two sides, with no tunnelling, diffusion or count of equivalent paths. Where two fragments meet, a constant is per site, and is to be multiplied by both coverages. The adsorbate's atoms vibrate harmonically on a rigid slab, with imaginary modes and those under 50 cm⁻¹ raised to that, which understates the entropy of what is loosely bound.", "°C": [200, 300, 400], "forward": {"rev-vdW-DF2_zero_point_change_to_the_top_eV": -0.05, "rev-vdW-DF2_prefactor_over_the_top_at_300_°C_per_s": "2.1e+12", "log10_rate_constant_per_s": {"rev-vdW-DF2": [4.6, 6.0, 7.0], "r²SCAN+rVV10": [3.7, 5.2, 6.3], "optB88-vdW": [4.4, 5.8, 6.8], "RPBE": [3.2, 4.8, 6.0], "range": [1.4, 1.2, 1.0], "range_without_RPBE": [0.9, 0.8, 0.7]}}, "backward": {"rev-vdW-DF2_zero_point_change_to_the_top_eV": -0.03, "rev-vdW-DF2_prefactor_over_the_top_at_300_°C_per_s": "1.6e+12", "log10_rate_constant_per_s": {"rev-vdW-DF2": [5.5, 6.7, 7.6], "r²SCAN+rVV10": [5.6, 6.8, 7.6], "optB88-vdW": [5.1, 6.4, 7.2], "RPBE": [5.0, 6.2, 7.2], "range": [0.6, 0.6, 0.4], "range_without_RPBE": [0.5, 0.4, 0.4]}}}, "in_rev-vdW-DF2": {"apart": {"Al(C2H5)*": "Al to 5 Al", "Al*": "Al to 5 Al", "C2H5*": "C to 1 Al"}, "along_the_path": {"before": {"eV_against_the_top_on_the_structures_mesh": -0.79, "parting_Al1–C2_Å": 2.0, "bonded": "Al to 5 Al"}, "top": {"eV_against_the_top_on_the_structures_mesh": 0.0, "parting_Al1–C2_Å": 2.36, "bonded": "Al to 5 Al; C to 1 Al"}, "after": {"eV_against_the_top_on_the_structures_mesh": -0.37, "parting_Al1–C2_Å": 3.54, "bonded": "Al to 5 Al; C to 1 Al"}}, "at_the_top": {"bonds_to_the_slab_Å": {"Al1–Al(s)": [2.58, 2.66, 2.67, 2.92, 3.0], "C2–Al(s)": [2.19]}, "own_bonds_Å": {"Al1–C2": 2.36, "C2–H3": 1.11, "C2–H4": 1.11, "C2–C5": 1.53, "C5–H6": 1.1, "C5–H7": 1.1, "C5–H8": 1.1}, "bader_charge_e": -0.51, "bader_charges_e": {"Al1": 0.31, "C2": -0.79, "H3": -0.0, "H4": -0.01, "C5": 0.02, "H6": -0.02, "H7": -0.01, "H8": -0.0}, "work_function_eV": {"clean": 4.21, "with_it": 4.04}, "largest_move_of_a_slab_atom_Å": 0.42, "wavenumbers_cm-1": "161i 67 85 108 144 188 225 245 332 437 845 921 980 1132 1185 1361 1364 1432 1440 2834 2879 2910 2966 2979", "structure_Å": "Al1 0.00 0.00 1.04; C2 2.07 -0.41 2.09; H3 3.17 -0.25 2.02; H4 1.75 0.53 2.57; C5 1.80 -1.63 2.98; H6 0.72 -1.75 3.19; H7 2.13 -2.56 2.49; H8 2.32 -1.55 3.95; Al(s) -0.25 -0.18 -1.53; Al(s) -2.72 0.31 0.00; Al(s) -0.76 2.38 0.07; Al(s) 0.29 -2.69 -0.26; Al(s) 2.32 -0.68 -0.07"}}, "run_times": ["a search for a fragment's poses with the learned potential PET-MAD (92 atoms): 826 s on 16 vCPUs (Intel Xeon).", "a search for a step's saddles with the learned potential PET-MAD (92 atoms): 1,048 s on 16 vCPUs (Intel Xeon).", "rev-vdW-DF2 search for a saddle and its ends in our DFT code, with the learned potential PET-MAD choosing the steps, 2 runs (92 atoms): 459 to 595 s each on 16 vCPUs (AMD EPYC).", "rev-vdW-DF2 relaxation of a slab in our DFT code (84 atoms): 34 s on 16 vCPUs (Intel Xeon).", "rev-vdW-DF2 single point on a slab in our DFT code, with a search for lower electronic states, 3 runs (84 to 92 atoms): 20 to 729 s each on 16 vCPUs (AMD EPYC, Intel Xeon).", "r²SCAN+rVV10 single point on a slab in our DFT code, with a search for lower electronic states, 2 runs (84 to 92 atoms): 112 to 139 s each on 16 vCPUs (AMD EPYC).", "optB88-vdW single point on a slab in our DFT code, with a search for lower electronic states, 2 runs (84 to 92 atoms): 48 to 71 s each on 16 vCPUs (AMD EPYC).", "RPBE single point on a slab in our DFT code, with a search for lower electronic states, 2 runs (84 to 92 atoms): 30 to 37 s each on 16 vCPUs (AMD EPYC).", "searches for saddles and their ends with a learned potential, and not DFT (92 atoms): 25 s on one shared H100.", "rev-vdW-DF2 force constants of an adsorbate by finite differences in our DFT code, 2 runs (92 atoms): 320 to 753 s each on 16 vCPUs (AMD EPYC, Intel Xeon)."]}